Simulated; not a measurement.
{"material": "Ru(0001) on CuAlO₂(01−12) (delafossite structure)", "family": "metal films on oxides and halides", "design": {"metal": "Ru(0001)", "substrate": "CuAlO2(01-12)"}, "interface": "Ru(0001) on CuAlO₂(01−12) (delafossite structure)", "metal_structure": "hcp", "model": "A clean film on a clean face, at 0 K. It is strained to a common cell with at least six of its atoms to a layer, and never to a smaller one or a multiple of that, even where the two lattices match, so it usually meets the face at many different sites. The work of adhesion is the work to part them, or twice the metal's surface energy if that is less. The contact angle follows from it by the Young–Dupré equation.", "method": "r²SCAN+rVV10 with PAW at 450 eV, in the DFT code. The learned potential PET-MAD searched for the face's reconstruction and the film's placing, and DFT relaxed the lowest that it found, with the ceramic's lower half held and the film's outer layers rigid. There is no dipole correction. Each material's crystal and surface energy, and an insulator's band edges, were calculated once beforehand, and aren't among this design's timed runs.", "check_against_measurements": {"summary": "The work of adhesion was compared with published wetting, mostly read at second hand (Harding 1970, Ogino 1973, Li 1992, Gladkikh 2015, and others). Nearly all is of liquid drops, whose works were divided by 0.78, the median ratio of the liquids' measured tensions to the calculated surface energies. On 46 pairs, changes were 0.73 J/m² off, against 0.84 for predicting none, but changes of substrate alone were no better than predicting none, and Fe, Co and Ni on silica came out about 1 J/m² too low. So the least change is supported only for a change of metal. A single contact angle, fitted to all pairs, does better, at 0.60. Pairs that reacted in the laboratory were left out, though some are allowed here, such as Ti on MgO. The angle was not scored, and the height and the barrier are unchecked. Three pairs that were found later, on Y₂O₃ and BaTiO₃, were missed by 0.4 to 0.6 J/m², and leave those figures nearly as they are. Only 16 of the listed crystals were compared, so the rest are unchecked, as are films of Sb, Bi and compounds.", "properties": {"work of adhesion": {"bar": "missed, with an error in a change of 0.73 J/m² where at most 0.45 was allowed, and 73% of signs right where 80% were needed", "least_change_taken_as_resolved": "0.8 J/m²"}}, "failed": {"a work of adhesion's change between two substrates": "an error in a change of 0.68 J/m², against a bar of 0.45 and 0.60 for predicting no change"}}, "known_limit": "The work to part is the strained film's, while the metal's surface energy is the unstrained one. The contact angle, the cap on the work of adhesion and any interface energy therefore mix the two, and may be biased where the strain changes the film's area by over 5%, as it does in this cell. The size of that bias wasn't calculated.", "work_of_adhesion_J_per_m2": 1.61, "work_to_part_J_per_m2": 1.61, "work_to_part_before_sides_relax_J_per_m2": 2.05, "work_to_part_by_PET_MAD_J_per_m2": 0.97, "given_back_as_sides_relax_J_per_m2": {"film": 0.06, "ceramic": 0.39}, "contact_angle_degrees": 120, "metal_surface_energy_J_per_m2": 3.24, "ceramic_surface_energy_mean_of_both_faces_J_per_m2": 1.3, "first_layer_above_highest_ceramic_atom_angstrom": 2.07, "first_layer_to_nearest_ceramic_atom": {"Ru–O": {"least_angstrom": 2.18, "mean_angstrom": 2.75, "film_atoms": 15, "film_atoms_near_the_least": 6, "near_means_within_angstrom": 0.35}, "Ru–Al": {"least_angstrom": 2.72, "mean_angstrom": 3.21, "film_atoms": 15, "film_atoms_near_the_least": 8, "near_means_within_angstrom": 0.35}, "Ru–Cu": {"least_angstrom": 2.59, "mean_angstrom": 3.01, "film_atoms": 15, "film_atoms_near_the_least": 9, "near_means_within_angstrom": 0.35}}, "in_the_top_angstrom_of_a_cell_of_the_bare_face": "2 O, 1 Cu and 1 Al", "area_angstrom2": 99.9, "film_principal_strains": [0.0559, 0.0024], "angle_as_laid_between_film_shortest_in_plane_bond_and_face_shortest_repeat_degrees": 16.5, "k_mesh": [3, 2, 1], "electron_barrier_with_HSE06_edges_eV": 1.73, "ceramic_HSE06_gap_on_its_mesh_eV": 3.52, "barrier_range_over_the_middle_atoms_eV": 0.31, "barrier_definition": "The bulk's HSE06 conduction edge, lined up on the electrostatic potential at the slab's middle atoms, less the slab's r²SCAN+rVV10 Fermi level. The range is the span of those atoms' line-ups. That span is between single sites of a thin, relaxed slab, and isn't the mean's error. In 173 test designs the innermost atoms alone moved the mean by at most about 0.25 eV.", "bulk_HSE06_and_r2SCAN_edges_seconds_on_16_CPUs": 15, "crystals": ["CuAlO₂ is indexed in R-3m, with a = 2.836 Å, c = 16.919 Å, as DFT relaxed it. It started from the Materials Project's entry mp-3748, which PET-MAD relaxed first."], "structure_relaxed_by_PET_MAD": {"cell_angstrom": [[5.671, 5.872, 0.0], [-11.342, 5.872, 0.0], [0.0, 0.0, 27.531]], "elements": ["O", "O", "O", "O", "O", "O", "Al", "Al", "Al", "Al", "Al", "Al", "Cu", "Cu", "Cu", "Cu", "Cu", "Cu", "O", "O", "O", "O", "O", "O", "O", "O", "O", "O", "O", "O", "Al", "Al", "Al", "Al", "Al", "Al", "Cu", "Cu", "Cu", "Cu", "Cu", "Cu", "O", "O", "O", "O", "O", "O", "O", "O", "O", "O", "O", "O", "Cu", "Cu", "Cu", "Cu", "Cu", "Cu", "Al", "Al", "Al", "Al", "Al", "Al", "O", "O", "O", "O", "O", "O", "O", "O", "O", "O", "O", "O", "Al", "Al", "Al", "Al", "Al", "Al", "Cu", "Cu", "Cu", "Cu", "Cu", "Cu", "O", "O", "O", "O", "O", "O", "Ru", "Ru", "Ru", "Ru", "Ru", "Ru", "Ru", "Ru", "Ru", "Ru", "Ru", "Ru", "Ru", "Ru", "Ru", "Ru", "Ru", "Ru", "Ru", "Ru", "Ru", "Ru", "Ru", "Ru", "Ru", "Ru", "Ru", "Ru", "Ru", "Ru", "Ru", "Ru", "Ru", "Ru", "Ru", "Ru", "Ru", "Ru", "Ru", "Ru", "Ru", "Ru", "Ru", "Ru", "Ru", "Ru", "Ru", "Ru", "Ru", "Ru", "Ru", "Ru", "Ru", "Ru", "Ru", "Ru", "Ru", "Ru", "Ru", "Ru"], "positions_angstrom": [[2.835, 3.139, 5.5], [-5.672, 9.011, 5.5], [-2.836, 9.011, 5.5], [-0.001, 3.139, 5.5], [-5.672, 3.139, 5.5], [-2.836, 3.139, 5.5], [-7.089, 9.975, 6.074], [-4.254, 9.975, 6.074], [-7.089, 4.103, 6.074], [1.417, 4.103, 6.074], [-4.254, 4.103, 6.074], [-1.418, 4.103, 6.074], [-8.507, 7.232, 6.016], [-5.671, 7.232, 6.016], [-2.836, 7.232, 6.016], [-0.0, 1.36, 6.016], [-0.0, 7.232, 6.016], [2.835, 7.232, 6.016], [2.835, 5.404, 6.424], [-5.671, 11.276, 6.424], [-8.507, 5.404, 6.424], [-0.0, 5.404, 6.424], [-5.671, 5.404, 6.424], [-2.836, 5.404, 6.424], [-7.089, 9.716, 7.895], [-4.254, 9.716, 7.895], [-7.089, 3.844, 7.895], [1.418, 3.844, 7.895], [-4.254, 3.844, 7.895], [-1.418, 3.844, 7.895], [2.835, 5.018, 8.34], [-5.671, 10.89, 8.34], [-8.507, 5.018, 8.34], [-0.0, 5.018, 8.34], [-5.671, 5.018, 8.34], [-2.836, 5.018, 8.34], [-7.089, 7.926, 8.383], [-4.253, 7.926, 8.383], [-1.418, 7.926, 8.383], [1.418, 2.053, 8.383], [1.418, 7.926, 8.383], [-1.418, 2.053, 8.383], [-7.089, 6.143, 8.871], [-4.253, 6.143, 8.871], [-1.418, 6.143, 8.871], [-9.924, 6.143, 8.871], [1.418, 6.143, 8.871], [4.253, 6.143, 8.871], [2.835, 4.553, 10.225], [-5.672, 10.415, 10.214], [-8.502, 4.537, 10.216], [-0.0, 4.556, 10.231], [-5.673, 4.54, 10.225], [-2.841, 4.55, 10.228], [-8.513, 8.634, 10.697], [-5.673, 8.624, 10.686], [-2.844, 8.62, 10.698], [0.016, 2.769, 10.724], [-0.005, 8.627, 10.716], [-2.826, 2.764, 10.708], [4.26, 5.693, 10.719], [-9.919, 5.678, 10.711], [-7.09, 5.679, 10.719], [1.419, 5.695, 10.742], [-4.265, 5.681, 10.732], [-1.422, 5.689, 10.742], [-8.505, 6.848, 11.208], [-5.684, 6.847, 11.228], [-2.853, 6.845, 11.251], [0.023, 0.98, 11.22], [-0.005, 6.859, 11.278], [2.844, 6.862, 11.238], [4.274, 5.291, 12.58], [-9.903, 5.244, 12.575], [-7.097, 5.273, 12.612], [1.434, 5.268, 12.622], [-4.29, 5.27, 12.636], [-1.43, 5.249, 12.616], [-8.484, 6.452, 13.057], [-5.719, 6.474, 13.098], [-2.892, 6.432, 13.1], [0.048, 0.546, 13.078], [-0.013, 6.455, 13.137], [2.872, 6.465, 13.095], [-7.111, 9.488, 13.391], [-4.301, 9.406, 13.31], [-1.472, 9.438, 13.49], [1.502, 3.479, 13.231], [-4.248, 3.549, 13.408], [-1.336, 3.476, 13.179], [-7.137, 7.604, 13.558], [-4.337, 7.566, 13.568], [-1.498, 7.516, 13.632], [1.465, 1.612, 13.608], [1.474, 7.554, 13.615], [-1.322, 1.659, 13.576], [-3.041, 9.596, 15.761], [-1.167, 11.426, 15.712], [-3.873, 12.337, 15.67], [-6.551, 13.073, 15.703], [-9.197, 13.785, 15.731], [-11.715, 14.7, 15.806], [0.855, 13.433, 15.702], [-1.825, 14.154, 15.691], [-4.606, 15.025, 15.789], [-7.228, 15.81, 15.75], [-9.82, 16.626, 15.717], [-5.68, 10.33, 15.681], [-2.668, 16.878, 15.706], [-5.278, 17.61, 15.801], [-7.811, 18.593, 15.713], [-1.494, 9.935, 17.802], [0.393, 11.891, 17.756], [-2.268, 12.642, 17.749], [-4.933, 13.418, 17.776], [-7.582, 14.212, 17.764], [-10.17, 15.039, 17.78], [2.308, 13.81, 17.768], [-0.346, 14.602, 17.734], [-2.985, 15.358, 17.77], [-5.668, 16.154, 17.812], [-8.296, 17.004, 17.763], [-4.156, 10.735, 17.748], [-6.793, 11.47, 17.742], [-9.41, 12.23, 17.791], [-6.373, 18.903, 17.808], [-3.025, 9.52, 19.903], [-1.135, 11.477, 19.903], [-3.781, 12.26, 19.903], [-6.428, 13.043, 19.903], [-9.074, 13.826, 19.903], [-11.721, 14.609, 19.903], [0.756, 13.435, 19.903], [-1.891, 14.218, 19.903], [-4.538, 15.001, 19.903], [-7.184, 15.784, 19.903], [-9.831, 16.566, 19.903], [-5.672, 10.303, 19.903], [-2.647, 16.958, 19.903], [-5.294, 17.741, 19.903], [-7.94, 18.524, 19.903], [-1.513, 9.911, 22.031], [0.377, 11.869, 22.031], [-2.269, 12.652, 22.031], [-4.916, 13.435, 22.031], [-7.562, 14.218, 22.031], [-10.209, 15.001, 22.031], [2.268, 13.826, 22.031], [-0.379, 14.609, 22.031], [-3.025, 15.392, 22.031], [-5.672, 16.175, 22.031], [-8.318, 16.958, 22.031], [-4.16, 10.694, 22.031], [-6.806, 11.477, 22.031], [-9.452, 12.26, 22.031], [-6.428, 18.916, 22.031]]}, "structure_relaxed_by_DFT": {"cell_angstrom": [[5.671, 5.872, 0.0], [-11.342, 5.872, 0.0], [0.0, 0.0, 27.531]], "elements": ["O", "O", "O", "O", "O", "O", "Al", "Al", "Al", "Al", "Al", "Al", "Cu", "Cu", "Cu", "Cu", "Cu", "Cu", "O", "O", "O", "O", "O", "O", "O", "O", "O", "O", "O", "O", "Al", "Al", "Al", "Al", "Al", "Al", "Cu", "Cu", "Cu", "Cu", "Cu", "Cu", "O", "O", "O", "O", "O", "O", "O", "O", "O", "O", "O", "O", "Cu", "Cu", "Cu", "Cu", "Cu", "Cu", "Al", "Al", "Al", "Al", "Al", "Al", "O", "O", "O", "O", "O", "O", "O", "O", "O", "O", "O", "O", "Al", "Al", "Al", "Al", "Al", "Al", "Cu", "Cu", "Cu", "Cu", "Cu", "Cu", "O", "O", "O", "O", "O", "O", "Ru", "Ru", "Ru", "Ru", "Ru", "Ru", "Ru", "Ru", "Ru", "Ru", "Ru", "Ru", "Ru", "Ru", "Ru", "Ru", "Ru", "Ru", "Ru", "Ru", "Ru", "Ru", "Ru", "Ru", "Ru", "Ru", "Ru", "Ru", "Ru", "Ru", "Ru", "Ru", "Ru", "Ru", "Ru", "Ru", "Ru", "Ru", "Ru", "Ru", "Ru", "Ru", "Ru", "Ru", "Ru", "Ru", "Ru", "Ru", "Ru", "Ru", "Ru", "Ru", "Ru", "Ru", "Ru", "Ru", "Ru", "Ru", "Ru", "Ru"], "positions_angstrom": [[2.835, 3.139, 5.5], [-5.672, 9.011, 5.5], [-2.836, 9.011, 5.5], [-0.001, 3.139, 5.5], [-5.672, 3.139, 5.5], [-2.836, 3.139, 5.5], [-7.089, 9.975, 6.074], [-4.254, 9.975, 6.074], [-7.089, 4.103, 6.074], [1.417, 4.103, 6.074], [-4.254, 4.103, 6.074], [-1.418, 4.103, 6.074], [-8.507, 7.232, 6.016], [-5.671, 7.232, 6.016], [-2.836, 7.232, 6.016], [-0.0, 1.36, 6.016], [-0.0, 7.232, 6.016], [2.835, 7.232, 6.016], [2.835, 5.404, 6.424], [-5.671, 11.276, 6.424], [-8.507, 5.404, 6.424], [-0.0, 5.404, 6.424], [-5.671, 5.404, 6.424], [-2.836, 5.404, 6.424], [-7.089, 9.716, 7.895], [-4.254, 9.716, 7.895], [-7.089, 3.844, 7.895], [1.418, 3.844, 7.895], [-4.254, 3.844, 7.895], [-1.418, 3.844, 7.895], [2.835, 5.018, 8.34], [-5.671, 10.89, 8.34], [-8.507, 5.018, 8.34], [-0.0, 5.018, 8.34], [-5.671, 5.018, 8.34], [-2.836, 5.018, 8.34], [-7.089, 7.926, 8.383], [-4.253, 7.926, 8.383], [-1.418, 7.926, 8.383], [1.418, 2.053, 8.383], [1.418, 7.926, 8.383], [-1.418, 2.053, 8.383], [-7.089, 6.143, 8.871], [-4.253, 6.143, 8.871], [-1.418, 6.143, 8.871], [-9.924, 6.143, 8.871], [1.418, 6.143, 8.871], [4.253, 6.143, 8.871], [2.833, 4.546, 10.208], [-5.67, 10.411, 10.2], [-8.504, 4.532, 10.203], [-0.003, 4.55, 10.214], [-5.674, 4.532, 10.209], [-2.842, 4.541, 10.212], [-8.509, 8.634, 10.696], [-5.672, 8.626, 10.688], [-2.85, 8.622, 10.71], [0.014, 2.766, 10.712], [-0.008, 8.625, 10.729], [-2.837, 2.76, 10.721], [4.255, 5.688, 10.714], [-9.92, 5.674, 10.705], [-7.091, 5.673, 10.711], [1.416, 5.692, 10.737], [-4.266, 5.674, 10.721], [-1.425, 5.683, 10.734], [-8.505, 6.848, 11.192], [-5.685, 6.845, 11.204], [-2.859, 6.84, 11.23], [0.022, 0.981, 11.2], [-0.015, 6.851, 11.262], [2.84, 6.855, 11.23], [4.279, 5.271, 12.542], [-9.904, 5.241, 12.553], [-7.098, 5.26, 12.582], [1.422, 5.241, 12.579], [-4.296, 5.249, 12.602], [-1.447, 5.229, 12.586], [-8.488, 6.442, 13.026], [-5.72, 6.464, 13.049], [-2.896, 6.414, 13.064], [0.037, 0.534, 13.036], [-0.021, 6.415, 13.116], [2.863, 6.415, 13.092], [-7.14, 9.483, 13.413], [-4.304, 9.379, 13.254], [-1.486, 9.383, 13.375], [1.48, 3.444, 13.156], [-4.277, 3.5, 13.284], [-1.374, 3.444, 13.12], [-7.133, 7.576, 13.534], [-4.334, 7.542, 13.537], [-1.499, 7.493, 13.607], [1.453, 1.606, 13.588], [1.464, 7.532, 13.587], [-1.331, 1.639, 13.558], [-3.013, 9.547, 15.698], [-1.138, 11.397, 15.669], [-3.841, 12.274, 15.64], [-6.511, 13.033, 15.672], [-9.145, 13.772, 15.684], [-11.698, 14.644, 15.724], [0.867, 13.404, 15.668], [-1.807, 14.122, 15.661], [-4.557, 14.976, 15.714], [-7.186, 15.778, 15.686], [-9.812, 16.585, 15.648], [-5.657, 10.299, 15.64], [-2.611, 16.851, 15.653], [-5.215, 17.572, 15.729], [-7.802, 18.548, 15.669], [-1.471, 9.902, 17.71], [0.423, 11.846, 17.688], [-2.229, 12.603, 17.698], [-4.886, 13.385, 17.718], [-7.539, 14.185, 17.705], [-10.154, 15.008, 17.694], [2.342, 13.787, 17.704], [-0.32, 14.581, 17.682], [-2.968, 15.344, 17.702], [-5.642, 16.131, 17.719], [-8.275, 16.955, 17.682], [-4.125, 10.688, 17.68], [-6.76, 11.438, 17.69], [-9.377, 12.205, 17.725], [-6.333, 18.862, 17.727], [-2.996, 9.489, 19.785], [-1.106, 11.447, 19.785], [-3.753, 12.23, 19.785], [-6.399, 13.013, 19.785], [-9.046, 13.796, 19.785], [-11.692, 14.579, 19.785], [0.784, 13.404, 19.785], [-1.862, 14.187, 19.785], [-4.509, 14.97, 19.785], [-7.155, 15.753, 19.785], [-9.802, 16.536, 19.785], [-5.643, 10.272, 19.785], [-2.618, 16.928, 19.785], [-5.265, 17.71, 19.785], [-7.911, 18.493, 19.785], [-1.484, 9.881, 21.913], [0.406, 11.838, 21.913], [-2.24, 12.621, 21.913], [-4.887, 13.404, 21.913], [-7.533, 14.187, 21.913], [-10.18, 14.97, 21.913], [2.297, 13.796, 21.913], [-0.35, 14.579, 21.913], [-2.996, 15.362, 21.913], [-5.643, 16.145, 21.913], [-8.29, 16.928, 21.913], [-4.131, 10.664, 21.913], [-6.777, 11.447, 21.913], [-9.424, 12.23, 21.913], [-6.399, 18.885, 21.913]]}, "run_times": ["search of a film's placings with PET-MAD (156 atoms): 114 s on 16 vCPUs (AMD EPYC).", "r²SCAN+rVV10 relaxation of a slab, 5 runs (60 to 156 atoms): 57 to 455 s each on 16 vCPUs (AMD EPYC).", "r²SCAN+rVV10 levels of a slab (156 atoms): 85 s on 16 vCPUs (AMD EPYC)."]}